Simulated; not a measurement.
{"formula": "Fe5Al6", "space_group": "Immm", "property": "surface energy and work function", "of": {"face": "(0 0 1)", "termination": "Fe, with 2 Al at 0.29 Å beneath it as cut"}, "method": {"name": "r²SCAN on a slab", "program": "dft", "known_error": "In our r²SCAN tests on four faces of Fe and Ni, work functions were 0.25 to 1.0 eV too low, and Fe's mean surface energy matched measurement; other magnets' are untested."}, "notes": ["The slab was started in the crystal's magnetic order, and no other was tried at the face.", "The surface stress is rough: in our test on one face of a metal, it went from 0.8 to 1.9 N/m with the mesh and the thickness.", "The moments are sizes, for each element's outermost atoms, however deep those lie. Each is within a sphere whose radius is about 0.4 of its atom's shortest bond, so a change in that bond at the face changes the value by that alone.", "The cut breaks 31.4 Fe–Al (2.46 to 2.61 Å), 15.7 Al–Al (2.79 to 2.87 Å) and 15.7 Fe–Fe (2.72 Å) bonds per nm², for the two new faces together.", "The slab is bare and stoichiometric. A learned potential (PET-OMat) chose its cut and starting positions, from which r²SCAN relaxed it. A reconstruction may have been missed, and no other thickness was tried.", "The remaining notes are on the crystal's structure and ground state.", "r²SCAN puts the magnetic metals Cr, Fe and Co too low in energy beside many of their compounds, so one that has been made can seem unstable, most of all where that element is among its competing phases.", "r²SCAN can give a metal moments that are too large, or that the real one lacks, and can choose the wrong order."], "caution": "The crystal's structure or ground state is in some doubt; see the notes after the results.", "structure": {"cell": {"a": 3.947, "b": 6.46, "c": 11.449}, "sites": [["Fe", "2a", 0, 0, 0], ["Fe", "4i", 0, 0, 0.3117], ["Fe", "4j", 0.5, 0, 0.1483], ["Al", "4h", 0, 0.2058, 0.5], ["Al", "8l", 0, 0.2752, 0.1626]], "relaxed_in": "r²SCAN", "starting_structure": "a calculated one from the Alexandria database", "slab": {"atoms": 44, "thickness_A": 11.4, "surface_cell": {"a": 3.95, "b": 12.92, "gamma": 90.0}}}, "values": {"surface_energy_J_per_m2": 1.85, "work_function_eV": 4.41, "tensile_surface_stress_averaged_over_directions_N_per_m": 2.7, "outer_atoms_move_out_from_slab_middle_A": {"Fe": -0.01}, "moment_within_spheres_of_topmost_atoms_μB": {"Fe": 2.39}, "their_moment_within_spheres_in_the_crystal_μB": {"Fe": 1.78}}, "ground_state": {"method": "r²SCAN", "program": "dft", "energy_above_hull_meV_per_atom": 48, "magnetic_order": "antiferromagnetic"}, "notes_on_the_results": {"notes": ["The remaining notes are on the crystal's structure and ground state.", "In its magnetic order, a distortion shifts atoms by up to 0.03 Å, which is averaged out in the structure that is given."]}, "run_times": {"this_property": ["The learned potential PET-OMat, first guess at the structure, which DFT may not use (22 atoms): 9 s on 4 vCPUs (AMD EPYC).", "The learned potential PET-OMat, screening and relaxations of candidate slabs, 5 runs: from 13 s (at most 96 atoms) to 4.0 min (at most 96 atoms, 9 faces) on 16 vCPUs (AMD EPYC), summing to 11 min.", "r²SCAN relaxation in a fixed cell, 3 runs (spin-polarised, cell with vacuum): from 62 s (44 atoms, 30 k-points, 6 steps) to 4.5 min (132 atoms, 9 k-points, 6 steps) on 16 vCPUs (AMD EPYC), summing to 9.8 min.", "r²SCAN single point, 6 runs (spin-polarised): from 79 s (44 atoms, 70 k-points, cell with vacuum) to 7.3 min (132 atoms, 25 k-points, cell with vacuum) on 16 vCPUs (AMD EPYC), summing to 21 min.", "Together these used 11 vCPU-hours.", "These runs were for 3 cuts of its faces together."]}}